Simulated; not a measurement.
{"formula": "Ag2BiSbS4", "space_group": "Imma", "property": "refractive index and optical absorption", "method": {"name": "r²SCAN by independent particles, moved to HSE06's gap, without excitons, local fields, phonons or spin–orbit coupling", "program": "dft", "known_error": "In our tests on 54 crystals with direct gaps over 1.2 eV, it missed the refractive index measured below the gap by 3% on average, while Abbe numbers were about a quarter too high, and absorption near the edge was often only half the measured."}, "notes": ["The onsets share the error of HSE06's gap. In our tests on 56 compounds of Tl, Pb or Bi, HSE06 without spin–orbit coupling missed the measured gap by 0.5 eV on average, and was usually too wide.", "Coordinates of k are in the reciprocal axes of the conventional cell.", "The remaining notes are on the crystal's structure and ground state.", "r²SCAN puts Cu's and Ag's filled d levels too high, so such a compound's gap is typically 0.6 to 1.1 eV too narrow, and can close.", "With spin–orbit coupling a gap in r²SCAN is usually too narrow, so it needn't be nearer the real one than the gap without."], "caution": "Some of these results are doubtful; see the notes after them.", "structure": {"cell": {"a": 7.874, "b": 7.937, "c": 11.179}, "sites": [["Ag", "4a", 0, 0, 0], ["Ag", "4c", 0.25, 0.25, 0.25], ["Bi", "4b", 0, 0, 0.5], ["Sb", "4d", 0.25, 0.25, 0.75], ["S", "8h", 0, 0.002, 0.7528], ["S", "8i", 0.2445, 0.25, 0.999]], "relaxed_in": "r²SCAN", "starting_structure": "a calculated one from the Alexandria database"}, "values": {"refractive_index_at_long_wavelengths": 3.89, "electronic_permittivity": 15.2, "refractive_index_at_589_nm": 4.95, "refractive_index_at_589_nm_by_polarisation": {"along a": 5.11, "along b": 4.76, "along c": 4.97}, "birefringence_at_long_wavelengths": 0.058, "birefringence_at_589_nm": 0.356, "abbe_number": null, "onset_of_direct_absorption_at_1_per_μm_eV": 1.88, "onset_above_band_gap_eV": 0.88, "onset_of_direct_absorption_at_10_per_μm_eV": 1.91, "direct_absorption_at_589_nm_per_μm": 21, "efficiency_of_an_ideal_solar_cell_0.5_μm_thick_by_direct_absorption_percent": 11.1}, "ground_state": {"method": "r²SCAN", "program": "dft", "energy_above_hull_meV_per_atom": 46, "magnetic_order": "none"}, "notes_on_the_results": {"notes": ["Every transition is moved up by 0.36 eV, which makes the least direct gap 1.88 eV, as in HSE06. The band gap in HSE06 is 1.01 eV, and without phonons nothing is absorbed between the two.", "The transition across r²SCAN's least direct gap, at a point near k = (0.42, 0.1, 0.36), is allowed: its Kane energy 2|p|²/m is 1.89 eV, as a mean over polarisations (4.2 along a, 0.06 along b and 1.4 along c).", "The polarisations' onsets lie close together: their spread, from where one reaches 1 per μm to where all do, is 0.03 eV.", "Up to 9 eV, the mean ε₂, smoothed, has a peak of 31 at 3.0 eV.", "Light of 589 nm lies above the direct gap, so the index there is the real part of a complex one, which we haven't tested and which can change fast with the wavelength. The mean index doesn't rise from 656 nm to 486, where it is 5.56 and 5.24, so it has no Abbe number.", "Sunlight (AM1.5G) offers 47.7 mA/cm² above the band gap of 1.01 eV, of which a film 500 nm thick on a mirror, with no reflection at its front, absorbs 17.4 by direct transitions. With only the radiative loss of a perfect absorber with that gap, a film's efficiency would be 11.1%. With so indirect a gap a real film also absorbs with a phonon's help, as silicon does, and could be far more efficient.", "Spin–orbit coupling, which is left out, narrows the least direct gap by 0.23 eV, and may move the onsets by as much."]}, "run_times": {"this_property": ["HSE06 single point with band energies (16 atoms, 48 k-points, bands at 10 k-points): 59 s on 16 vCPUs (AMD EPYC).", "HSE06 single point (16 atoms, 48 k-points): 64 s on 16 vCPUs (AMD EPYC).", "r²SCAN single point with independent-particle optics, 2 runs (16 atoms, 5×5×5 k-mesh): 30 s (1 k-point for the optics, 27 empty bands) and 13 min (66 empty bands) on 4 vCPUs (AMD EPYC).", "Together these used 85 vCPU-minutes."]}}